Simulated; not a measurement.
{"formula": "Bi14O16(SO2)(SO4)4", "space_group": "C2", "property": "relaxed structure and formation energy", "method": {"name": "r²SCAN", "program": "dft", "known_error": "On layered and molecular crystals in our tests, it missed measured formation enthalpies by 0.09 eV per atom on average, and without dispersion forces made volumes 4% too large. Its competing phases and elements may have used any of our builds. Put on one zero, their energies agreed within 0.13 meV per atom in nine of ten, but about one magnetic run in fifty ended in another state."}, "notes": ["The values with spin–orbit coupling rest on a further run, with no atom moved. All the others leave it out. In our tests on four compounds of Pb, formation energies lay 0.12 eV per atom below measured enthalpies on average without the coupling, and 0.03 below with it.", "The hull is built from a list of measured and predicted phases of these elements, in the same method. Most of those were relaxed by a learned potential and then loosely by DFT, which in a few left the potential's cell as it was.", "Without spin–orbit coupling, which lowers free atoms of Tl, Pb, Bi and Po, the cohesive energy is too high.", "A label such as Bi1 counts that element's sites, in the structure's order.", "The formation energy is relative to rhombohedral Bi, orthorhombic S₈ and O₂ molecules.", "Our list of phases has no other structure of this formula, so none was compared.", "The gap in r²SCAN is typically 20 to 30% too narrow, by our tests.", "With spin–orbit coupling a gap in r²SCAN is usually too narrow, so it needn't be nearer the real one than the gap without."], "caution": "Some of these results are doubtful; see the notes after them.", "structure": {"cell": {"a": 21.982, "b": 5.696, "c": 14.94, "beta": 119.12}, "sites": [["Bi", "4c", 0.0084, 0, 0.2019], ["Bi", "4c", 0.0377, 0.5003, 0.3887], ["Bi", "4c", 0.1345, -0.0134, 0.0758], ["Bi", "4c", 0.1459, 0.4237, 0.2573], ["Bi", "4c", 0.1828, 0.9006, 0.4671], ["Bi", "4c", 0.2103, 0.4639, 0.6511], ["Bi", "4c", 0.239, 0.0021, 0.8634], ["S", "2a", 0, 0.7089, 0], ["S", "4c", 0.0922, 0.0084, 0.6221], ["S", "4c", 0.14, 0.51, 0.8852], ["O", "4c", 0.0642, 0.5459, 0.8237], ["O", "4c", 0.0607, 1.079, 0.685], ["O", "4c", 0.065, 0.5538, 0.0659], ["O", "4c", 0.0698, 0.2639, 0.3119], ["O", "4c", 0.0704, 0.7664, 0.3171], ["O", "4c", 0.0719, 0.772, 0.5802], ["O", "4c", 0.0798, 0.1845, 0.5423], ["O", "4c", 0.0972, 0.0662, 0.1805], ["O", "4c", 0.1475, 0.5447, 0.4857], ["O", "4c", 0.1703, 0.6885, 0.971], ["O", "4c", 0.1566, 0.2745, 0.9345], ["O", "4c", 0.1752, 0.5415, 0.8237], ["O", "4c", 0.1718, 0.0075, 0.6895], ["O", "4c", 0.2093, 0.7534, 0.1821], ["O", "4c", 0.2026, 0.2628, 0.1725], ["O", "4c", 0.2298, 0.2216, 0.3831], ["O", "4c", 0.2332, 0.7292, 0.395]], "relaxed_in": "r²SCAN", "before_relaxation": {"source": "a calculated one from the Open Quantum Materials Database", "space_group": "C2", "cell": {"a": 21.799, "b": 5.577, "c": 14.803, "beta": 119.69}, "sites": [["Bi", "4c", 0.0042, 0, 0.1998], ["Bi", "4c", 0.0377, 0.5076, 0.3955], ["Bi", "4c", 0.1254, 0.0297, 0.0686], ["Bi", "4c", 0.142, 0.4542, 0.2601], ["Bi", "4c", 0.1812, 0.9258, 0.4656], ["Bi", "4c", 0.2152, 0.4862, 0.66], ["Bi", "4c", 0.2429, 0.0281, 0.8689], ["S", "2a", 0, 0.6555, 0], ["S", "4c", 0.0935, 0.0285, 0.6235], ["S", "4c", 0.1394, 0.5131, 0.8843], ["O", "4c", 0.0616, 0.5027, 0.8256], ["O", "4c", 0.0642, 0.9941, 0.6934], ["O", "4c", 0.0665, 0.4904, 0.0595], ["O", "4c", 0.0694, 0.2474, 0.3217], ["O", "4c", 0.0705, 0.7542, 0.3136], ["O", "4c", 0.0731, 0.8374, 0.5461], ["O", "4c", 0.0763, 0.2698, 0.5746], ["O", "4c", 0.0945, 0.063, 0.1823], ["O", "4c", 0.1498, 0.5389, 0.4881], ["O", "4c", 0.1641, 0.738, 0.9491], ["O", "4c", 0.1688, 0.3059, 0.9605], ["O", "4c", 0.1707, 0.5011, 0.8159], ["O", "4c", 0.1745, 0.0194, 0.6883], ["O", "4c", 0.1997, 0.7694, 0.1723], ["O", "4c", 0.2049, 0.271, 0.178], ["O", "4c", 0.2259, 0.2328, 0.3864], ["O", "4c", 0.2289, 0.7346, 0.3883]]}}, "values": {"formation_energy_eV_per_atom": -1.394, "energy_above_hull_meV_per_atom": 31, "cohesive_energy_eV_per_atom": 4.1, "band_gap_eV": 1.52, "gap_is_direct": false, "least_direct_gap_eV": 1.63, "density_g_per_cm3": 7.38, "volume_Å3_per_atom": 15.42, "magnetic_order": "none", "formation_energy_with_spin_orbit_eV_per_atom": -1.276, "band_gap_with_spin_orbit_eV": 1.11, "least_direct_gap_with_spin_orbit_eV": 1.21, "dimensions_of_bonding": 2, "is_polar": true, "nearest_neighbours_Å": {"S–O": 1.46, "Bi–O": 2.08}, "neighbours": {"Bi1": "5 O (3 at 2.08 to 2.16 and 2 at 2.80 to 2.96 Å) [distorted BiO₃ trigonal pyramid; 1 more O at 3.43 Å]", "Bi2": "8 O (3 at 2.10 to 2.17 and 5 at 2.70 to 3.08 Å) [distorted BiO₃ trigonal pyramid; 1 more O at 3.68 Å]", "Bi3": "6 O (3 at 2.11 to 2.17 and 3 at 2.67 to 2.89 Å) and 1 S at 3.04 Å", "Bi4": "8 O at 2.21 to 2.97 Å [1 more O at 3.46 Å]", "Bi5": "6 O at 2.12 to 2.73 Å [1 more O at 3.20 Å]", "Bi6": "8 O (3 at 2.15 to 2.21, 1 at 2.55 and 4 at 2.88 to 3.06 Å) [1 more O at 3.21 Å]", "Bi7": "6 O (4 at 2.11 to 2.53 and 2 at 2.90 to 2.95 Å) [1 more O at 3.05 Å]", "S1": "2 O at 1.56 Å (111° apart) and 2 Bi at 3.04 Å", "S2 and S3": "4 O at 1.46 to 1.54 Å", "O1, O3, O7 and O11": "1 S at 1.47 to 1.56 Å and 2 Bi at 2.63 to 2.98 Å", "O2 and O12": "1 S at 1.47 Å and 1 Bi at 2.80 to 2.90 Å (S–O–Bi 109 to 155°)", "O4, O8 and O9": "3 Bi at 2.10 to 2.37 Å", "O5 and O14": "4 Bi (2 at 2.08 to 2.17, 1 at 2.51 to 2.55 and 1 at 2.87 to 2.97 Å, the nearest two 122 to 128° apart)", "O6": "1 S at 1.46 Å and 2 Bi at 3.01 and 3.08 Å", "O10": "1 S at 1.51 Å and 2 Bi at 2.53 and 2.67 Å", "O13": "1 S at 1.54 Å and 2 Bi at 2.28 and 2.88 Å", "O15": "4 Bi (3 at 2.11 to 2.35 and 1 at 2.93 Å)", "O16": "4 Bi (3 at 2.19 to 2.36 and 1 at 2.69 Å)", "O17": "4 Bi (2 at 2.12 to 2.15 and 2 at 2.67 to 2.73 Å, the nearest two 114° apart)"}, "shortest_distances_of_other_pairs_Å": {"Bi–Bi": 3.54}, "lowest_mixture_of_other_formulas": [{"formula": "Bi2O2(SO4)", "space_group": "C2/c", "share_of_atoms": 0.708, "formation_energy_eV_per_atom": -1.479, "structure_is_from": "OQMD"}, {"formula": "Bi14O20(SO4)", "space_group": "Cm", "share_of_atoms": 0.245, "formation_energy_eV_per_atom": -1.341, "structure_is_from": "the Materials Project"}, {"formula": "Bi2O2S", "space_group": "Pnnm", "share_of_atoms": 0.047, "formation_energy_eV_per_atom": -1.044, "structure_is_from": "the Materials Project"}], "energy_above_that_mixture_meV_per_atom": 31}, "notes_on_the_results": {"notes": ["DFT reaches this structure both by itself and after a learned potential has taken the relaxation's first steps. No distortion of lower symmetry was looked for, except any that an order of spins or orbitals brings, so the crystal may be unstable against one.", "The crystal's relaxation moved far from the starting structure.", "Through its 5 to 8 O, each Bi shares edges with 3 to 9 Bi and 0 to 1 S, and corners with 0 to 3 Bi and 0 to 5 S. Through its 2 O, S1 shares corners with 4 Bi. Through its 4 O, S2 shares an edge with 1 Bi, and corners with 6 Bi. Through its 4 O, S3 shares corners with 8 Bi.", "The strongest bonds, judged by their lengths, form layers, and the shortest contact between those is Bi–O at 2.80 Å.", "No moments survive from a start with parallel spins.", "The band gap is indirect, from a point near k = (0, 0.44, 0) to the zone-boundary point k = (0, 0, 0.5). The least direct gap lies at the zone-boundary point k = (0, 0, 0.5). Here k is in the reciprocal axes of the conventional cell.", "Its band edges weren't searched for again with spin–orbit coupling, so its gap with that may be too wide."]}, "run_times": {"relaxation_and_ground_state": ["The learned potential PET-MAD, first guess at the structure, which DFT may not use (53 atoms): 25 s on 4 vCPUs (AMD EPYC).", "r²SCAN single point (53 atoms, 16 k-points, spin-polarised): 69 s on 16 vCPUs (Intel Xeon).", "r²SCAN single point (53 atoms, 16 k-points, spin-polarised): 4 s on one H100 GPU.", "r²SCAN single point (53 atoms, 12 k-points): 29 s on 4 vCPUs (AMD EPYC 9R45).", "r²SCAN relaxation (53 atoms, 30 k-points, 17 steps): 11 s on one H100 GPU.", "r²SCAN relaxation, 3 runs (53 atoms): from 48 s (12 k-points, 16 steps) to 89 s (54 k-points, 2 steps) on 16 vCPUs, summing to 3.5 min.", "r²SCAN single point with band energies (53 atoms, 16 k-points, bands at 60 k-points): 2.1 min on 16 vCPUs (Intel Xeon).", "r²SCAN single point with band energies (53 atoms, 16 k-points, bands at 25 k-points): 2.0 min on 4 vCPUs (Intel Xeon 6975P-C).", "r²SCAN+SOC single point with band energies (53 atoms, 12 k-points, bands at 11 k-points): 6 s on one H100 GPU.", "Together these used 2.0 vCPU-hours and 20 s of an H100."]}}